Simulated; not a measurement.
{"formula": "C15H13BrN2", "space_group": "P-1", "property": "band gap", "method": {"name": "HSE06, without phonons or spin–orbit coupling, but for the values that name the coupling", "program": "dft", "known_error": ""}, "notes": ["HSE06's band edges were sought on its k-mesh, at points where the ground state's bands lie at or near their edges, and where its own levels pointed to a narrower gap. So a place that symmetry doesn't fix is usually taken from those bands, and is only rough.", "Coordinates of k are in the reciprocal axes of the conventional cell."], "structure": {"cell": {"a": 8.887, "b": 9.065, "c": 9.06, "alpha": 72.43, "beta": 77.03, "gamma": 60.71}, "sites": [["C", "2i", -0.0003, 0.3431, 0.3643], ["C", "2i", 0.0672, 0.8607, 0.1757], ["C", "2i", 0.1009, 0.9299, 0.2747], ["C", "2i", 0.1874, 0.2172, 0.3271], ["C", "2i", 0.1871, 0.6973, 0.1522], ["C", "2i", 0.2522, 0.8357, 0.351], ["C", "2i", 0.2853, 0.8965, 0.4667], ["C", "2i", 0.288, 0.2001, 0.6418], ["C", "2i", 0.2956, 0.0669, 0.5898], ["C", "2i", 0.3283, 0.1595, 0.7932], ["C", "2i", 0.3505, 0.8958, 0.6808], ["C", "2i", 0.3379, 0.6, 0.2274], ["C", "2i", 0.376, -0.0084, 0.8876], ["C", "2i", 0.3908, 0.8578, 0.8323], ["C", "2i", 0.3693, 0.6698, 0.3269], ["H", "2i", 0.0518, 0.0671, 0.8805], ["H", "2i", 0.0358, 0.5359, 0.7242], ["H", "2i", -0.0173, 0.3723, 0.4772], ["H", "2i", 0.0044, 0.056, 0.2952], ["H", "2i", 0.0898, 0.7081, 0.6323], ["H", "2i", 0.2044, 0.1738, 0.2219], ["H", "2i", 0.251, 0.3296, 0.5691], ["H", "2i", 0.2709, 0.2798, 0.3069], ["H", "2i", 0.3211, 0.2598, 0.8402], ["H", "2i", 0.3998, -0.0342, 1.007], ["H", "2i", 0.4283, 0.7292, 0.9066], ["H", "2i", 0.4313, 0.4721, 0.2102], ["H", "2i", 0.4866, 0.5945, 0.386], ["N", "2i", 0.2531, 0.0645, 0.4537], ["N", "2i", 0.3456, 0.7919, 0.6003], ["Br", "2i", 0.1469, 0.6075, 0.0079]], "relaxed_in": "r²SCAN+rVV10", "starting_structure": "a measured one from the Crystallography Open Database"}, "values": {"band_gap_eV": 3.94, "gap_type": "direct", "valence_top_at": "near k = (0.25, 0, 0.5)", "conduction_bottom_at": "near k = (0.25, 0, 0.5)", "least_direct_gap_eV": 3.94, "band_gap_with_spin_orbit_eV": 3.94}, "ground_state": {"method": "r²SCAN+rVV10", "program": "dft", "energy_above_hull_meV_per_atom": 206, "band_gap_eV": 3.27, "magnetic_order": "none"}, "notes_on_the_results": {"notes": ["The valence bands are as high at the zone-boundary point k = (0, 0.5, 0.5), to within 0.01 eV.", "Spin–orbit coupling doesn't change the gap in r²SCAN on this structure, and so is taken not to change HSE06's.", "The remaining notes are on the crystal's structure and ground state.", "Its volume ends 7% smaller than in the measured structure from which it began. The calculation leaves out thermal and zero-point expansion."]}, "run_times": {"this_property": ["HSE06 single point with band energies (62 atoms, 8 k-points, bands at 5 k-points): 24 s on 16 vCPUs (AMD EPYC).", "r²SCAN single point, 2 runs (62 atoms): 6 s (3×3×3 k-mesh) and 13 s (64 k-points) on 16 vCPUs (AMD EPYC).", "r²SCAN single point with band energies, 2 runs (62 atoms, 3×3×3 k-mesh): 7 s (bands at 24 k-points) and 52 s (bands at 93 k-points) on 16 vCPUs.", "r²SCAN+SOC single point with band energies (62 atoms, 3×3×3 k-mesh, with a search for the band edges over many further k-points): 23 s on 16 vCPUs (AMD EPYC).", "Together these used 33 vCPU-minutes.", "Of these, the runs added for a study of the band edges with spin–orbit coupling (methods run: r²SCAN, r²SCAN+SOC) used 27 vCPU-minutes.", "A calculation may also rest on runs that weren't added for it."]}}